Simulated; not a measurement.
{"material": "Li on ZnTe(001)", "family": "semiconductors under one contact", "design": {"semiconductor": "ZnTe", "face": "(001)", "contact": "Li"}, "name": "Li on ZnTe(001)", "semiconductor": "ZnTe", "semiconductor_face": "(001)", "contact": "Li", "contact_structure": "bcc", "contact_space_group": "Im-3m", "spin": "none, so any magnetic order is left out", "terminating_element": null, "segregated_element": null, "method": "Periodic cells of alternating semiconductor and contact, each with two interfaces and its own orientation of the contact, which takes the strain. The learned potential PET-MAD chose each cell's endings and arrangement. Our DFT code then relaxed all but the semiconductor's middle in r²SCAN (PAW, 480 eV). A barrier joins r²SCAN's Fermi level to the bulk's HSE06 band edges through the electrostatic potential in that middle, with spin–orbit coupling in the valence edge. It and the interface energy are means of the cell's two interfaces. The interface energy is against the bulk semiconductor and the strained contact, whose strain energy is the learned potential's, at the chemical potentials given, which are in the middle of any range that is left free, and against the pure element for any added atoms. That with no reservoir has each cell at the potentials that favour it least, of those that the two crystals allow. A relaxation has settled once its forces are under 0.12 eV/Å and the next step promises under 0.03 eV, or once they are under 0.35 eV/Å and two steps have gained under 0.03 eV.", "check_against_measurements": {"summary": "The calculated electron barriers were compared with 84 published values, for cleanly laid metals and a few silicides on 16 semiconductors, and their difference between two semiconductors under one contact was 0.42 eV off (root mean square), or 0.38 eV without two partly finished cases. Diamond, SiC, GaN and ZnO were then set aside, as their barriers had been 0.6 to 1.2 eV off in separate checks of changing the contact, and on the other eleven it was 0.30 eV off, against 0.58 eV for predicting none, with barriers that were 0.16 eV too low on average, and nearly 0.4 eV on ZnS, ZnTe and CdTe. The difference between two contacts on one III–V crystal was worse than predicting none, and so was that between two nitrides or other such compounds on Si or Ge. On Ge, counting a later comparison, six of the seven contacts that were calculated under 0.35 eV measure 0.49 to 0.60. The ordered alloys, InAs, GaSb, AlSb, AlP, BP, BAs, BeTe, CdSe, the polar faces of CdS, compound contacts on any of these but Si and Ge, hole barriers, interface energies and the effect of changing the face are unchecked.", "properties": {"electron barrier": {"bar": "missed, with an error in a change of 0.42 eV, against a bar of 0.40 and 1.50 for predicting no change, once two partly finished cases are counted", "least_change_taken_as_resolved": "0.45 eV"}}, "failed": {"a barrier's change between two contacts on one III–V crystal": "an error in a change of 0.22 eV, against a bar of 0.40 and 0.17 for predicting no change", "a barrier's change between two nitrides or other such compounds on Si or Ge": "an error in a change of 0.36 eV, against a bar of 0.40 and 0.26 for predicting no change"}}, "notes": ["every interface is clean and at 0 K; the search lets the outer 3 to 4 Å of each crystal mix, which for a reactive metal can take up most or all of the contact, as that may be only 11 Å thick", "the search is short and can miss the lowest arrangement, and the barriers have no image lowering or band bending", "the k-mesh is shifted to leave out the zone's centre, so states at a band's very edge aren't sampled; a negative barrier means that the Fermi level lies in the band, and its size is rough", "VASP supplied the band edges' small steps from the k-mesh to the true extrema, and the spin–orbit shift"], "caution": "Some of these results are doubtful; see the notes after them.", "electron_barrier_eV": -0.05, "hole_barrier_eV": 2.01, "hse06_band_gap_eV": 1.96, "interface_energy_J_per_m2": -3.26, "interface_energy_with_no_reservoir_J_per_m2": -2.76, "values_are": "means over the cells", "cells_without_a_result": 0, "barrier_standard_error_eV": 0.08, "barrier_standard_error_is": "from the 0.14 eV by which such a contact's cells usually scatter", "chemical_potentials_against_the_elements_eV": {"Zn": -0.57, "Te": -0.57, "Li": 0.0}, "cells": [{"contact_face": "(211)", "contact_strains_percent": [1.6, -6.7], "area_angstrom2": 56.1, "formula": "Li36Te30Zn23", "electron_barrier_eV": -0.17, "hole_barrier_eV": 2.13, "interface_energy_J_per_m2": -3.44, "depth_of_the_deepest_atom_whose_bonding_differs_from_the_bulks_angstrom": 4.6, "k_mesh": [6, 4, 1], "largest_force_eV_per_angstrom": 0.086, "relaxation_settled": true, "thickest_mixed_layer_angstrom": 7.6, "contact_atoms": 36, "contact_atoms_over_3.6_angstrom_from_the_semiconductors": 0, "structure_from_the_learned_potential": {"lattice_angstrom": [[4.324, 4.324, 0.0], [-8.647, 4.324, 0.0], [5.651, 2.431, 38.401]], "species": ["Te", "Li", "Li", "Te", "Te", "Li", "Li", "Li", "Zn", "Li", "Li", "Te", "Zn", "Te", "Li", "Li", "Li", "Zn", "Li", "Te", "Te", "Te", "Li", "Zn", "Zn", "Zn", "Te", "Te", "Te", "Zn", "Zn", "Zn", "Te", "Te", "Te", "Zn", "Zn", "Zn", "Te", "Te", "Te", "Zn", "Zn", "Zn", "Te", "Te", "Te", "Zn", "Zn", "Zn", "Te", "Te", "Te", "Zn", "Zn", "Zn", "Te", "Te", "Te", "Li", "Li", "Li", "Li", "Li", "Li", "Li", "Te", "Te", "Zn", "Li", "Li", "Li", "Li", "Te", "Li", "Te", "Zn", "Li", "Li", "Li", "Li", "Li", "Li", "Li", "Li", "Li", "Li", "Li", "Li"], "cartesian_positions_angstrom": [[2.253, 3.912, -17.681], [-3.013, 5.569, -17.474], [-0.256, 1.06, -16.24], [-1.62, 3.593, -16.143], [-6.349, 3.886, -16.752], [-3.542, 0.422, -15.254], [-6.225, 6.56, -15.426], [-4.087, 3.931, -15.038], [0.097, 2.245, -13.84], [-1.896, 5.97, -14.843], [-7.063, 4.273, -13.938], [-0.0, 6.503, -13.053], [-1.32, 0.159, -13.836], [-4.24, 6.29, -13.508], [0.004, 4.133, -11.907], [-4.325, 4.424, -11.655], [-2.303, 6.48, -11.549], [-1.575, 2.025, -11.904], [-6.525, 6.518, -11.775], [-6.496, 4.359, -10.026], [2.15, 4.324, -10.054], [-2.143, 4.267, -9.949], [-4.086, 2.135, -9.924], [-8.646, 4.326, -8.472], [-4.408, 4.423, -8.37], [0.052, 4.223, -8.342], [-4.322, 6.539, -6.89], [0.0, 2.104, -6.879], [0.0, 6.488, -6.922], [-2.162, 2.162, -5.35], [-2.162, 6.486, -5.35], [2.162, 2.162, -5.35], [-2.162, 4.324, -3.822], [-6.486, 4.324, -3.822], [2.162, 4.324, -3.822], [0.0, 0.0, -2.293], [0.0, 4.324, -2.293], [-4.324, 4.324, -2.293], [0.0, 2.162, -0.764], [0.0, 6.486, -0.764], [-4.324, 6.486, -0.764], [-2.162, 6.486, 0.764], [2.162, 2.162, 0.764], [-2.162, 2.162, 0.764], [-6.486, 4.324, 2.293], [2.162, 4.324, 2.293], [-2.162, 4.324, 2.293], [0.0, 4.324, 3.822], [-4.324, 4.324, 3.822], [0.0, 0.0, 3.822], [0.0, 6.486, 5.35], [-4.324, 6.486, 5.35], [0.0, 2.162, 5.35], [2.129, 2.172, 6.812], [-2.176, 2.156, 6.896], [-2.116, 6.456, 6.821], [-6.468, 4.307, 8.425], [2.14, 4.269, 8.499], [-2.177, 4.393, 8.536], [-4.331, 6.626, 8.445], [0.0, 1.543, 8.883], [-4.309, 2.826, 9.158], [-0.008, 4.279, 10.192], [-2.876, 5.493, 11.138], [-6.164, 4.68, 11.226], [3.086, 3.8, 11.277], [0.189, 1.952, 11.563], [-0.298, 6.515, 11.885], [-4.693, 6.212, 13.082], [-2.087, 1.842, 13.022], [0.024, 4.138, 13.323], [0.706, 1.258, 14.158], [-3.798, 4.001, 13.801], [2.564, 3.806, 14.43], [-2.171, 7.124, 13.917], [-1.666, 3.347, 15.346], [-5.355, 5.407, 15.427], [3.05, 5.235, 16.72], [-4.325, 3.221, 16.631], [0.902, 3.173, 16.57], [-2.697, 5.594, 16.5], [-1.718, 3.285, 18.1], [-5.157, 6.509, 17.942], [0.271, 5.506, 19.014], [-2.674, 8.558, 17.142], [-2.577, 6.249, 19.518], [3.111, 4.659, 19.97], [-0.307, 8.256, 19.605], [0.978, 2.222, 19.763]]}, "structure_relaxed_in_r2scan": {"lattice_angstrom": [[4.324, 4.324, 0.0], [-8.647, 4.324, 0.0], [5.585, 2.444, 38.369]], "species": ["Te", "Li", "Li", "Te", "Te", "Li", "Li", "Li", "Zn", "Li", "Li", "Te", "Zn", "Te", "Li", "Li", "Li", "Zn", "Li", "Te", "Te", "Te", "Li", "Zn", "Zn", "Zn", "Te", "Te", "Te", "Zn", "Zn", "Zn", "Te", "Te", "Te", "Zn", "Zn", "Zn", "Te", "Te", "Te", "Zn", "Zn", "Zn", "Te", "Te", "Te", "Zn", "Zn", "Zn", "Te", "Te", "Te", "Zn", "Zn", "Zn", "Te", "Te", "Te", "Li", "Li", "Li", "Li", "Li", "Li", "Li", "Te", "Te", "Zn", "Li", "Li", "Li", "Li", "Te", "Li", "Te", "Zn", "Li", "Li", "Li", "Li", "Li", "Li", "Li", "Li", "Li", "Li", "Li", "Li"], "cartesian_positions_angstrom": [[2.293, 3.887, -17.604], [-2.867, 5.572, -17.602], [-0.178, 1.101, -16.33], [-1.599, 3.58, -16.128], [-6.34, 3.876, -16.674], [-3.501, 0.414, -15.297], [-6.223, 6.523, -15.462], [-4.083, 3.939, -15.067], [0.093, 2.25, -13.838], [-1.905, 5.967, -14.867], [-7.052, 4.254, -14.013], [-0.002, 6.522, -13.012], [-1.206, 0.124, -13.863], [-4.278, 6.308, -13.489], [-0.052, 4.14, -11.93], [-4.332, 4.443, -11.647], [-2.324, 6.511, -11.563], [-1.571, 1.968, -11.987], [-6.583, 6.508, -11.812], [-6.509, 4.388, -9.997], [2.128, 4.334, -10.038], [-2.159, 4.287, -9.91], [-4.072, 2.139, -9.988], [-8.67, 4.332, -8.49], [-4.401, 4.441, -8.378], [0.042, 4.223, -8.35], [-4.33, 6.55, -6.863], [-0.004, 2.109, -6.857], [-0.004, 6.495, -6.891], [-2.162, 2.162, -5.35], [-2.162, 6.486, -5.35], [2.162, 2.162, -5.35], [-2.162, 4.324, -3.822], [-6.486, 4.324, -3.822], [2.162, 4.324, -3.822], [0.0, 0.0, -2.293], [0.0, 4.324, -2.293], [-4.324, 4.324, -2.293], [0.0, 2.162, -0.764], [0.0, 6.486, -0.764], [-4.324, 6.486, -0.764], [-2.162, 6.486, 0.764], [2.162, 2.162, 0.764], [-2.162, 2.162, 0.764], [-6.486, 4.324, 2.293], [2.162, 4.324, 2.293], [-2.162, 4.324, 2.293], [0.0, 4.324, 3.822], [-4.324, 4.324, 3.822], [0.0, 0.0, 3.822], [0.0, 6.486, 5.35], [-4.324, 6.486, 5.35], [0.0, 2.162, 5.35], [2.144, 2.164, 6.84], [-2.18, 2.16, 6.933], [-2.136, 6.468, 6.853], [-6.475, 4.31, 8.421], [2.128, 4.261, 8.478], [-2.171, 4.391, 8.512], [-4.347, 6.574, 8.721], [-0.022, 1.501, 8.968], [-4.304, 2.91, 9.279], [-0.02, 4.295, 10.228], [-2.885, 5.572, 11.254], [-6.146, 4.76, 11.298], [3.115, 3.766, 11.386], [0.127, 1.969, 11.566], [-0.296, 6.51, 11.885], [-4.654, 6.191, 13.134], [-2.105, 1.823, 13.076], [-0.005, 4.123, 13.332], [0.755, 1.26, 14.191], [-3.789, 3.999, 13.862], [2.494, 3.788, 14.389], [-2.193, 7.117, 13.96], [-1.673, 3.311, 15.364], [-5.319, 5.421, 15.439], [3.025, 5.189, 16.708], [-4.3, 3.208, 16.714], [0.879, 3.205, 16.618], [-2.673, 5.6, 16.516], [-1.68, 3.286, 18.094], [-5.151, 6.542, 17.933], [0.295, 5.482, 19.018], [-2.677, 8.583, 17.199], [-2.59, 6.179, 19.469], [3.17, 4.626, 19.842], [-0.277, 8.254, 19.593], [0.976, 2.259, 19.675]]}}, {"contact_face": "(100)", "contact_strains_percent": [-1.7, -1.7], "area_angstrom2": 93.5, "formula": "Li61Te49Zn40", "electron_barrier_eV": 0.03, "hole_barrier_eV": 1.93, "interface_energy_J_per_m2": -3.23, "rough_electron_barriers_at_the_semiconductors_upper_and_lower_faces_from_the_field_in_its_middle_eV": [0.13, -0.06], "depth_of_the_deepest_atom_whose_bonding_differs_from_the_bulks_angstrom": 4.6, "k_mesh": [4, 4, 1], "largest_force_eV_per_angstrom": 0.063, "relaxation_settled": true, "thickest_mixed_layer_angstrom": 9.9, "contact_atoms": 61, "contact_atoms_over_3.6_angstrom_from_the_semiconductors": 0, "structure_from_the_learned_potential": {"lattice_angstrom": [[4.324, 8.647, 0.0], [-8.647, 4.324, 0.0], [-1.617, 5.769, 39.164]], "species": ["Te", "Zn", "Te", "Zn", "Te", "Li", "Zn", "Li", "Li", "Zn", "Zn", "Li", "Li", "Te", "Te", "Te", "Te", "Li", "Li", "Li", "Li", "Li", "Li", "Li", "Li", "Li", "Te", "Te", "Te", "Te", "Te", "Li", "Zn", "Zn", "Zn", "Zn", "Zn", "Te", "Te", "Te", "Te", "Te", "Zn", "Zn", "Zn", "Zn", "Zn", "Te", "Te", "Te", "Te", "Te", "Zn", "Zn", "Zn", "Zn", "Zn", "Te", "Te", "Te", "Te", "Te", "Zn", "Zn", "Zn", "Zn", "Zn", "Te", "Te", "Te", "Te", "Te", "Zn", "Zn", "Zn", "Zn", "Zn", "Te", "Te", "Te", "Te", "Te", "Zn", "Zn", "Zn", "Zn", "Zn", "Te", "Te", "Te", "Te", "Te", "Li", "Li", "Li", "Zn", "Li", "Li", "Li", "Li", "Li", "Te", "Te", "Te", "Te", "Zn", "Li", "Li", "Li", "Li", "Li", "Zn", "Li", "Zn", "Te", "Te", "Zn", "Te", "Li", "Li", "Li", "Li", "Li", "Li", "Li", "Li", "Li", "Li", "Li", "Li", "Li", "Li", "Li", "Li", "Li", "Li", "Li", "Li", "Li", "Li", "Li", "Li", "Li", "Li", "Li", "Li", "Li", "Li", "Li", "Li"], "cartesian_positions_angstrom": [[1.618, 8.534, -17.271], [-3.581, 2.88, -16.13], [-5.798, 8.964, -17.069], [-2.336, 6.912, -18.094], [-7.595, 5.275, -16.258], [-4.678, 6.453, -16.186], [-2.381, 4.602, -17.285], [-0.136, 3.743, -15.521], [3.034, 8.94, -14.758], [-2.44, 8.621, -16.192], [-1.938, 6.293, -15.52], [-6.063, 4.091, -14.114], [-5.783, 8.985, -14.222], [-3.744, 2.023, -13.576], [-4.723, 6.452, -13.362], [-4.097, 11.074, -13.286], [0.041, 5.711, -13.588], [-2.94, 8.493, -13.19], [-2.632, 4.654, -12.998], [2.17, 6.577, -11.964], [-1.611, 10.857, -11.699], [-6.768, 6.543, -11.577], [-2.172, 2.052, -11.453], [-0.596, 6.461, -10.871], [-4.051, 6.522, -10.591], [-4.171, 10.824, -10.332], [-2.184, 8.634, -10.154], [-6.498, 4.333, -10.056], [2.17, 8.513, -9.995], [-2.185, 4.365, -10.061], [-6.437, 8.752, -10.103], [-2.16, 2.138, -8.537], [-0.058, 8.595, -8.48], [0.114, 4.393, -8.492], [-8.574, 4.322, -8.414], [-4.424, 4.329, -8.44], [-4.35, 8.632, -8.431], [-0.026, 10.788, -6.926], [-4.325, 6.485, -6.914], [-4.306, 10.797, -6.909], [0.024, 2.198, -6.93], [-0.011, 6.488, -6.903], [2.162, 6.486, -5.35], [-2.162, 2.162, -5.35], [-2.162, 6.486, -5.35], [-2.162, 10.809, -5.35], [-6.486, 6.486, -5.35], [2.162, 8.647, -3.822], [-2.162, 4.324, -3.822], [-2.162, 8.647, -3.822], [-6.486, 4.324, -3.822], [-6.486, 8.647, -3.822], [-4.324, 8.647, -2.293], [0.0, 0.0, -2.293], [0.0, 4.324, -2.293], [0.0, 8.647, -2.293], [-4.324, 4.324, -2.293], [-4.324, 10.809, -0.764], [0.0, 2.162, -0.764], [0.0, 6.486, -0.764], [0.0, 10.809, -0.764], [-4.324, 6.486, -0.764], [-2.162, 6.486, 0.764], [-2.162, 10.809, 0.764], [-6.486, 6.486, 0.764], [2.162, 6.486, 0.764], [-2.162, 2.162, 0.764], [-2.162, 8.647, 2.293], [-6.486, 4.324, 2.293], [-6.486, 8.647, 2.293], [2.162, 8.647, 2.293], [-2.162, 4.324, 2.293], [0.0, 4.324, 3.822], [0.0, 8.647, 3.822], [-4.324, 4.324, 3.822], [-4.324, 8.647, 3.822], [-8.647, 4.324, 3.822], [0.0, 6.486, 5.35], [0.0, 10.809, 5.35], [-4.324, 6.486, 5.35], [-4.324, 10.809, 5.35], [0.0, 2.162, 5.35], [-6.534, 6.519, 6.842], [2.2, 6.437, 6.867], [-2.144, 2.188, 6.889], [-2.153, 6.422, 6.826], [-2.172, 10.786, 6.842], [2.138, 8.64, 8.417], [-6.522, 8.636, 8.449], [-6.301, 4.319, 8.425], [-2.183, 4.337, 8.577], [-2.226, 8.594, 8.43], [-4.377, 6.614, 8.497], [-0.085, 10.366, 8.828], [0.03, 6.746, 8.824], [-4.332, 4.39, 10.299], [0.046, 3.96, 10.121], [-4.453, 8.92, 10.101], [1.746, 8.969, 11.067], [-8.55, 4.723, 9.672], [-1.696, 8.245, 11.086], [-4.213, 6.685, 11.798], [0.359, 6.458, 11.702], [-0.447, 10.742, 11.709], [-0.096, 1.767, 11.937], [-3.5, 11.379, 14.443], [2.696, 6.393, 13.182], [-1.947, 6.242, 13.258], [-2.398, 2.928, 12.502], [0.397, 4.162, 13.097], [-3.895, 8.679, 14.146], [-7.063, 4.625, 15.808], [-6.403, 5.895, 13.433], [-9.488, 4.561, 14.273], [-6.539, 8.731, 15.245], [-2.347, 3.918, 15.012], [-3.046, 11.169, 17.064], [-1.412, 8.1, 15.495], [0.058, 2.513, 15.515], [-9.11, 4.804, 17.55], [-3.528, 6.177, 15.962], [-2.73, 1.232, 16.006], [2.921, 7.008, 15.966], [-4.799, 9.095, 17.476], [-0.738, 11.731, 14.298], [0.535, 8.451, 13.642], [-1.938, 3.832, 17.778], [-2.71, 1.096, 19.251], [-6.184, 6.683, 17.06], [-4.807, 3.883, 17.122], [-0.778, 9.811, 17.66], [-0.272, 5.635, 15.71], [-2.696, 10.345, 19.622], [-2.318, 7.646, 18.135], [-4.269, 6.059, 19.158], [-3.51, 3.579, 20.164], [0.887, 4.005, 18.816], [-6.878, 4.554, 18.89], [-1.306, 11.88, 21.99], [-1.29, 5.655, 20.271], [0.595, 7.168, 18.062], [-5.009, 8.502, 20.325], [-6.743, 6.493, 21.18], [-5.989, 5.404, 24.302], [-1.148, 3.78, 23.127], [-0.681, 2.197, 20.59], [-5.493, 11.267, 19.514], [-2.767, 7.836, 21.608], [-0.105, 8.383, 20.801], [1.34, 5.245, 21.575]]}, "structure_relaxed_in_r2scan": {"lattice_angstrom": [[4.324, 8.647, 0.0], [-8.647, 4.324, 0.0], [-1.572, 5.525, 39.117]], "species": ["Te", "Zn", "Te", "Zn", "Te", "Li", "Zn", "Li", "Li", "Zn", "Zn", "Li", "Li", "Te", "Te", "Te", "Te", "Li", "Li", "Li", "Li", "Li", "Li", "Li", "Li", "Li", "Te", "Te", "Te", "Te", "Te", "Li", "Zn", "Zn", "Zn", "Zn", "Zn", "Te", "Te", "Te", "Te", "Te", "Zn", "Zn", "Zn", "Zn", "Zn", "Te", "Te", "Te", "Te", "Te", "Zn", "Zn", "Zn", "Zn", "Zn", "Te", "Te", "Te", "Te", "Te", "Zn", "Zn", "Zn", "Zn", "Zn", "Te", "Te", "Te", "Te", "Te", "Zn", "Zn", "Zn", "Zn", "Zn", "Te", "Te", "Te", "Te", "Te", "Zn", "Zn", "Zn", "Zn", "Zn", "Te", "Te", "Te", "Te", "Te", "Li", "Li", "Li", "Zn", "Li", "Li", "Li", "Li", "Li", "Te", "Te", "Te", "Te", "Zn", "Li", "Li", "Li", "Li", "Li", "Zn", "Li", "Zn", "Te", "Te", "Zn", "Te", "Li", "Li", "Li", "Li", "Li", "Li", "Li", "Li", "Li", "Li", "Li", "Li", "Li", "Li", "Li", "Li", "Li", "Li", "Li", "Li", "Li", "Li", "Li", "Li", "Li", "Li", "Li", "Li", "Li", "Li", "Li", "Li"], "cartesian_positions_angstrom": [[1.066, 8.724, -17.199], [-4.288, 2.581, -16.237], [-5.969, 9.08, -17.187], [-2.6, 6.391, -18.423], [-7.686, 5.237, -16.446], [-4.805, 6.711, -16.181], [-2.616, 4.403, -16.979], [-0.139, 3.558, -15.691], [3.026, 8.713, -14.93], [-1.87, 8.643, -16.827], [-2.141, 6.481, -15.751], [-6.004, 4.094, -14.317], [-5.904, 9.076, -14.305], [-3.892, 1.851, -13.507], [-4.614, 6.513, -13.307], [-4.139, 11.11, -13.383], [0.102, 5.45, -13.681], [-3.002, 8.692, -14.177], [-2.937, 4.351, -14.249], [1.975, 6.514, -11.942], [-1.672, 10.811, -11.778], [-6.831, 6.627, -11.689], [-2.295, 2.189, -11.476], [-1.875, 6.412, -11.968], [-4.34, 6.57, -10.439], [-4.186, 10.801, -10.503], [-2.195, 8.619, -10.091], [-6.475, 4.358, -10.042], [2.22, 8.57, -9.992], [-2.166, 4.436, -9.976], [-6.391, 8.737, -10.006], [-2.148, 2.173, -8.561], [-0.045, 8.557, -8.553], [0.088, 4.454, -8.513], [-8.567, 4.355, -8.432], [-4.378, 4.311, -8.439], [-4.284, 8.658, -8.389], [-0.018, 10.766, -6.911], [-4.328, 6.478, -6.872], [-4.3, 10.831, -6.871], [0.024, 2.224, -6.9], [0.001, 6.513, -6.866], [2.162, 6.486, -5.35], [-2.162, 2.162, -5.35], [-2.162, 6.486, -5.35], [-2.162, 10.809, -5.35], [-6.486, 6.486, -5.35], [2.162, 8.647, -3.822], [-2.162, 4.324, -3.822], [-2.162, 8.647, -3.822], [-6.486, 4.324, -3.822], [-6.486, 8.647, -3.822], [-4.324, 8.647, -2.293], [0.0, 0.0, -2.293], [0.0, 4.324, -2.293], [0.0, 8.647, -2.293], [-4.324, 4.324, -2.293], [-4.324, 10.809, -0.764], [0.0, 2.162, -0.764], [0.0, 6.486, -0.764], [0.0, 10.809, -0.764], [-4.324, 6.486, -0.764], [-2.162, 6.486, 0.764], [-2.162, 10.809, 0.764], [-6.486, 6.486, 0.764], [2.162, 6.486, 0.764], [-2.162, 2.162, 0.764], [-2.162, 8.647, 2.293], [-6.486, 4.324, 2.293], [-6.486, 8.647, 2.293], [2.162, 8.647, 2.293], [-2.162, 4.324, 2.293], [0.0, 4.324, 3.822], [0.0, 8.647, 3.822], [-4.324, 4.324, 3.822], [-4.324, 8.647, 3.822], [-8.647, 4.324, 3.822], [0.0, 6.486, 5.35], [0.0, 10.809, 5.35], [-4.324, 6.486, 5.35], [-4.324, 10.809, 5.35], [0.0, 2.162, 5.35], [-6.521, 6.513, 6.9], [2.198, 6.432, 6.893], [-2.144, 2.198, 6.913], [-2.169, 6.452, 6.872], [-2.175, 10.799, 6.883], [2.172, 8.631, 8.421], [-6.522, 8.657, 8.469], [-6.314, 4.312, 8.432], [-2.17, 4.334, 8.534], [-2.259, 8.624, 8.469], [-4.402, 6.791, 8.862], [-0.059, 10.22, 9.024], [0.002, 6.874, 8.984], [-4.281, 4.28, 10.288], [0.011, 3.994, 10.175], [-4.764, 9.117, 10.614], [1.801, 8.848, 11.211], [-8.495, 4.384, 9.869], [-1.867, 8.391, 11.278], [-4.32, 6.55, 11.692], [0.215, 6.455, 11.744], [-0.314, 10.742, 11.774], [-0.066, 1.796, 11.837], [-3.506, 11.159, 13.694], [2.567, 6.368, 13.218], [-2.129, 6.04, 13.231], [-2.32, 2.117, 13.114], [0.222, 4.135, 13.173], [-4.196, 8.476, 13.712], [-7.255, 4.053, 15.74], [-6.574, 5.672, 13.476], [-9.372, 4.446, 14.319], [-6.577, 8.739, 15.257], [-2.208, 3.865, 15.031], [-3.55, 11.488, 18.064], [-1.926, 7.936, 15.375], [0.129, 2.442, 15.486], [-8.791, 5.204, 17.871], [-3.622, 5.884, 16.093], [-2.441, 1.316, 16.133], [3.042, 7.113, 16.171], [-4.273, 8.977, 16.806], [-0.626, 12.004, 14.327], [0.403, 8.308, 13.881], [-1.953, 3.872, 17.819], [-3.483, 1.571, 19.026], [-6.273, 6.443, 16.997], [-5.174, 3.9, 17.513], [-1.724, 10.233, 16.688], [-0.383, 5.652, 15.927], [-2.135, 10.134, 19.908], [-2.216, 7.51, 18.182], [-4.322, 6.22, 19.215], [-3.292, 3.916, 20.474], [1.385, 4.651, 18.048], [-6.566, 4.605, 19.866], [-1.229, 11.65, 22.439], [-0.723, 5.566, 19.868], [0.255, 7.891, 17.477], [-4.652, 9.325, 19.576], [-6.918, 7.294, 20.519], [-6.065, 4.998, 24.46], [-0.48, 3.536, 22.858], [-0.89, 1.624, 20.407], [-6.15, 11.618, 19.063], [-2.98, 7.542, 21.431], [-0.079, 8.146, 20.68], [1.809, 5.646, 21.422]]}}, {"contact_face": "(110)", "contact_strains_percent": [1.6, -4.2], "area_angstrom2": 74.8, "formula": "Li50Te39Zn31", "electron_barrier_eV": -0.01, "hole_barrier_eV": 1.96, "interface_energy_J_per_m2": -3.11, "rough_electron_barriers_at_the_semiconductors_upper_and_lower_faces_from_the_field_in_its_middle_eV": [0.2, -0.21], "depth_of_the_deepest_atom_whose_bonding_differs_from_the_bulks_angstrom": 6.1, "k_mesh": [4, 4, 1], "largest_force_eV_per_angstrom": 0.118, "relaxation_settled": true, "thickest_mixed_layer_angstrom": 9.3, "contact_atoms": 50, "contact_atoms_over_3.6_angstrom_from_the_semiconductors": 1, "structure_from_the_learned_potential": {"lattice_angstrom": [[8.647, 0.0, 0.0], [0.0, 8.647, 0.0], [2.998, 2.269, 38.741]], "species": ["Te", "Te", "Li", "Te", "Li", "Te", "Li", "Li", "Li", "Li", "Li", "Li", "Li", "Zn", "Zn", "Li", "Te", "Te", "Li", "Li", "Li", "Li", "Zn", "Zn", "Li", "Li", "Li", "Te", "Te", "Te", "Te", "Li", "Zn", "Zn", "Zn", "Zn", "Te", "Te", "Te", "Te", "Zn", "Zn", "Zn", "Zn", "Te", "Te", "Te", "Te", "Zn", "Zn", "Zn", "Zn", "Te", "Te", "Te", "Te", "Zn", "Zn", "Zn", "Zn", "Te", "Te", "Te", "Te", "Zn", "Zn", "Zn", "Zn", "Te", "Te", "Te", "Te", "Zn", "Zn", "Zn", "Zn", "Te", "Te", "Te", "Te", "Li", "Li", "Li", "Zn", "Li", "Zn", "Zn", "Li", "Li", "Li", "Li", "Te", "Te", "Te", "Li", "Li", "Li", "Li", "Li", "Li", "Te", "Te", "Li", "Li", "Li", "Li", "Li", "Li", "Li", "Li", "Li", "Li", "Li", "Li", "Li", "Li", "Li", "Li", "Li", "Li"], "cartesian_positions_angstrom": [[3.424, 0.09, -17.592], [5.789, 3.939, -17.497], [3.625, 2.555, -16.52], [7.933, 7.83, -16.978], [5.355, 6.832, -16.664], [1.39, 3.923, -17.242], [1.87, 6.591, -16.409], [6.632, 1.739, -15.723], [7.756, 5.093, -15.924], [0.997, 1.252, -16.229], [4.462, 4.658, -15.175], [4.047, -0.016, -14.89], [8.427, 7.512, -14.104], [5.558, 6.57, -13.961], [2.945, 6.502, -13.958], [1.708, 3.993, -14.154], [4.254, 2.407, -13.679], [8.524, 1.926, -13.672], [6.82, 4.064, -12.992], [6.286, 0.543, -12.811], [2.154, 0.685, -12.771], [4.13, 4.772, -12.069], [4.192, 7.459, -12.113], [6.806, 6.602, -11.865], [1.384, 6.389, -11.66], [8.429, 2.19, -10.816], [4.433, 2.038, -10.696], [2.128, 4.207, -10.147], [6.498, 4.325, -10.158], [6.515, 0.062, -10.054], [2.17, 8.575, -10.082], [2.144, 2.102, -8.513], [4.315, 4.393, -8.537], [8.617, 4.404, -8.492], [8.633, 8.623, -8.43], [4.368, 8.556, -8.457], [4.326, 6.456, -6.914], [4.356, 2.171, -6.956], [0.0, 6.491, -6.912], [-0.029, 2.204, -6.917], [6.486, 2.162, -5.35], [6.486, 6.486, -5.35], [2.162, 2.162, -5.35], [2.162, 6.486, -5.35], [6.486, 4.324, -3.822], [6.486, 8.647, -3.822], [2.162, 4.324, -3.822], [2.162, 8.647, -3.822], [0.0, 0.0, -2.293], [0.0, 4.324, -2.293], [4.324, 0.0, -2.293], [4.324, 4.324, -2.293], [0.0, 2.162, -0.764], [0.0, 6.486, -0.764], [4.324, 2.162, -0.764], [4.324, 6.486, -0.764], [2.162, 6.486, 0.764], [2.162, 2.162, 0.764], [6.486, 6.486, 0.764], [6.486, 2.162, 0.764], [2.162, 8.647, 2.293], [2.162, 4.324, 2.293], [6.486, 8.647, 2.293], [6.486, 4.324, 2.293], [4.324, 4.324, 3.822], [4.324, 0.0, 3.822], [8.647, 4.324, 3.822], [8.647, 0.0, 3.822], [4.324, 6.486, 5.35], [4.324, 2.162, 5.35], [8.647, 6.486, 5.35], [8.647, 2.162, 5.35], [6.49, 2.1, 6.859], [6.441, 6.553, 6.872], [2.161, 2.065, 6.788], [2.206, 6.538, 6.855], [2.142, 4.233, 8.345], [6.442, 4.329, 8.453], [2.148, 0.032, 8.535], [6.489, 0.016, 8.594], [0.047, 5.975, 8.69], [8.618, 2.35, 8.883], [4.287, 2.036, 8.924], [4.232, 5.225, 9.954], [0.046, 8.4, 10.362], [2.278, 6.682, 10.894], [4.618, 7.515, 10.964], [1.825, 4.056, 11.107], [6.694, 4.263, 11.22], [6.133, 1.037, 11.169], [2.648, 0.743, 11.293], [4.308, 2.876, 11.864], [-0.077, 2.196, 11.823], [6.651, 6.6, 13.966], [0.87, 6.592, 13.064], [4.141, 5.251, 13.318], [4.55, -0.096, 13.444], [2.22, 2.381, 13.679], [7.937, 3.904, 14.09], [8.038, 0.576, 14.035], [2.077, -0.048, 14.749], [1.865, 4.658, 14.923], [2.875, 6.613, 16.655], [0.159, 6.654, 15.768], [6.055, 5.419, 16.557], [3.511, 0.722, 17.012], [0.553, 0.772, 16.9], [6.299, 8.183, 16.464], [3.241, 3.735, 17.164], [0.295, 3.816, 17.024], [6.17, 2.503, 16.793], [1.933, 8.034, 19.79], [8.071, 6.727, 18.628], [4.879, 7.221, 18.941], [1.592, 2.174, 19.221], [7.272, 1.025, 18.894], [4.244, 1.684, 19.596], [2.337, 5.113, 19.852], [8.056, 4.014, 19.664], [5.194, 4.403, 19.341]]}, "structure_relaxed_in_r2scan": {"lattice_angstrom": [[8.647, 0.0, 0.0], [0.0, 8.647, 0.0], [2.908, 2.328, 38.97]], "species": ["Te", "Te", "Li", "Te", "Li", "Te", "Li", "Li", "Li", "Li", "Li", "Li", "Li", "Zn", "Zn", "Li", "Te", "Te", "Li", "Li", "Li", "Li", "Zn", "Zn", "Li", "Li", "Li", "Te", "Te", "Te", "Te", "Li", "Zn", "Zn", "Zn", "Zn", "Te", "Te", "Te", "Te", "Zn", "Zn", "Zn", "Zn", "Te", "Te", "Te", "Te", "Zn", "Zn", "Zn", "Zn", "Te", "Te", "Te", "Te", "Zn", "Zn", "Zn", "Zn", "Te", "Te", "Te", "Te", "Zn", "Zn", "Zn", "Zn", "Te", "Te", "Te", "Te", "Zn", "Zn", "Zn", "Zn", "Te", "Te", "Te", "Te", "Li", "Li", "Li", "Zn", "Li", "Zn", "Zn", "Li", "Li", "Li", "Li", "Te", "Te", "Te", "Li", "Li", "Li", "Li", "Li", "Li", "Te", "Te", "Li", "Li", "Li", "Li", "Li", "Li", "Li", "Li", "Li", "Li", "Li", "Li", "Li", "Li", "Li", "Li", "Li", "Li"], "cartesian_positions_angstrom": [[3.52, 0.047, -17.784], [5.811, 3.944, -17.612], [3.65, 2.602, -16.711], [8.04, 7.91, -17.278], [5.556, 6.858, -16.825], [1.289, 3.784, -17.426], [1.862, 6.526, -16.697], [6.594, 1.725, -15.773], [7.748, 5.12, -15.915], [1.17, 1.065, -16.191], [4.446, 4.816, -15.157], [3.947, -0.198, -15.058], [8.501, 7.679, -14.407], [6.028, 6.528, -14.159], [2.302, 6.466, -14.163], [1.653, 3.873, -14.467], [4.214, 2.352, -13.836], [8.474, 1.914, -13.696], [6.705, 4.041, -13.138], [6.213, 0.429, -12.96], [2.162, 0.55, -12.97], [3.728, 4.668, -12.449], [4.083, 7.194, -12.798], [6.272, 6.508, -11.769], [1.617, 6.478, -11.615], [8.39, 2.116, -10.922], [4.411, 2.035, -10.89], [2.201, 4.294, -10.044], [6.541, 4.296, -10.098], [6.474, 0.043, -10.005], [2.138, 8.654, -10.016], [2.139, 2.163, -8.508], [4.382, 4.409, -8.513], [8.637, 4.396, -8.486], [8.618, 8.642, -8.439], [4.336, 8.584, -8.462], [4.333, 6.482, -6.881], [4.351, 2.181, -6.904], [-0.0, 6.5, -6.89], [-0.021, 2.198, -6.867], [6.486, 2.162, -5.35], [6.486, 6.486, -5.35], [2.162, 2.162, -5.35], [2.162, 6.486, -5.35], [6.486, 4.324, -3.822], [6.486, 8.647, -3.822], [2.162, 4.324, -3.822], [2.162, 8.647, -3.822], [0.0, 0.0, -2.293], [0.0, 4.324, -2.293], [4.324, 0.0, -2.293], [4.324, 4.324, -2.293], [0.0, 2.162, -0.764], [0.0, 6.486, -0.764], [4.324, 2.162, -0.764], [4.324, 6.486, -0.764], [2.162, 6.486, 0.764], [2.162, 2.162, 0.764], [6.486, 6.486, 0.764], [6.486, 2.162, 0.764], [2.162, 8.647, 2.293], [2.162, 4.324, 2.293], [6.486, 8.647, 2.293], [6.486, 4.324, 2.293], [4.324, 4.324, 3.822], [4.324, 0.0, 3.822], [8.647, 4.324, 3.822], [8.647, 0.0, 3.822], [4.324, 6.486, 5.35], [4.324, 2.162, 5.35], [8.647, 6.486, 5.35], [8.647, 2.162, 5.35], [6.486, 2.184, 6.832], [6.459, 6.576, 6.943], [2.15, 2.074, 6.863], [2.186, 6.53, 6.914], [2.264, 4.269, 8.405], [6.515, 4.334, 8.42], [2.07, -0.0, 8.575], [6.454, 0.145, 8.462], [0.126, 5.754, 9.268], [8.6, 2.22, 8.963], [4.238, 1.892, 9.05], [4.412, 5.028, 10.178], [-0.25, 8.218, 10.484], [2.937, 6.811, 11.291], [5.533, 7.056, 11.217], [1.873, 4.123, 11.203], [6.911, 4.64, 11.303], [6.134, 0.934, 11.127], [2.409, 0.714, 11.314], [4.259, 2.643, 11.882], [-0.12, 2.195, 11.842], [6.422, 6.392, 14.314], [0.813, 6.53, 12.964], [4.136, 5.097, 13.255], [4.368, -0.288, 13.439], [2.103, 2.306, 13.683], [7.847, 3.789, 14.231], [7.867, 0.454, 14.001], [1.909, -0.101, 14.836], [1.845, 4.64, 14.885], [2.813, 6.573, 16.729], [0.098, 6.577, 15.794], [6.151, 5.3, 16.837], [3.41, 0.708, 17.012], [0.428, 0.79, 16.887], [6.2, 8.097, 16.552], [3.264, 3.71, 17.135], [0.368, 3.831, 17.047], [6.159, 2.417, 16.815], [2.073, 7.975, 19.993], [8.175, 6.769, 18.708], [4.964, 7.114, 19.06], [1.546, 2.105, 19.189], [7.208, 1.01, 18.97], [4.271, 1.62, 19.555], [2.208, 5.051, 19.863], [7.947, 4.08, 19.616], [5.089, 4.316, 19.49]]}}], "notes_on_the_results": {"notes": ["in cells 1, 2 and 3 the two interfaces together are rich in the semiconductor's anions, as the search could choose among a face's endings and add atoms; a real contact with fewer to draw on could have another barrier", "in cells 1 and 2 none of the contact's atoms is clear of the semiconductor's, so the Fermi level is the reacted layer's, which needn't be a metal", "at electron barriers under 0.19 eV the Fermi level is inside r²SCAN's own conduction band, whose electrons may hold the barrier up", "in all of its cells the two crystals have mixed, so the interface isn't abrupt: the barrier there is that of the mixed layer found, and not of the contact's own crystal and face, and the interface energy includes the heat of that reaction, as far as this thin cell and short search let it go", "the search could add or remove atoms at the chemical potentials given, as if from a reservoir, and the interface energy includes what that gained; had the two crystals been their only source, with pure elements left over, the same cells would give −2.76 J/m², or less if those elements reacted in turn", "in cells 2 and 3 the thin contact has sheared, changed its structure or lost its order, as most atoms in its middle have left its crystal's sites, and the interface energy includes what that gained", "the calculated gap is 0.2 to 0.4 eV narrower than the measured one"]}, "run_times": ["structure search with the learned potential PET-MAD, 3 runs (89 to 150 atoms): 1,127 to 1,537 s each on 16 vCPUs (AMD EPYC).", "r²SCAN relaxation in our DFT code, 3 runs (89 to 150 atoms): 98 to 933 s each on 16 vCPUs (Intel Xeon).", "r²SCAN single point in our DFT code (89 atoms): 714 s on 16 vCPUs (Intel Xeon).", "r²SCAN single point in our DFT code (150 atoms): 323 s on 60 vCPUs (Intel Xeon).", "r²SCAN single point in our DFT code (120 atoms): 453 s on 16 vCPUs (Intel Xeon)."]}